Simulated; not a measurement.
{"formula": "BiTeSe3", "space_group": "P2_1/m", "property": "Seebeck coefficient against doping and temperature", "of": {"carriers": "holes"}, "method": {"name": "Boltzmann equation at a constant relaxation time, on r²SCAN's bands with spin–orbit coupling and without rVV10", "program": "The DFT code and BoltzTraP2 26.3.1", "known_error": "In our tests on six undoped semimetals at 300 K, it had the wrong sign in four, and missed the measured coefficients by 9 to 177 μV/K. In later tests with the DFT code on ScAs and WSi₂, whose bands overlap by over 1 eV, it had the right signs, and missed their small coefficients by up to 7 μV/K. Our only test on a doped crystal whose bands overlap by over 0.1 eV in r²SCAN was Cu₃SbSe₄, which is really a semiconductor, and there it missed measured coefficients by up to 340 μV/K. Our checks add no k-points between the lines that a note describes, so a value can occasionally be off by several times what they show, above all where many bands cross near an edge, as in a supercell."}, "notes": ["Each mass is that of one parabolic band with as many holes and the same conductivity or Seebeck coefficient. Those are of the holes alone, and count the undoped crystal's own among them. The Seebeck mass is null where no such band was found.", "The values without an axis are for grains of all orientations side by side. In so low a symmetry the axes are the conductivity's principal ones, which are found anew at each doping and temperature.", "While one sign of carrier conducts, the coefficient depends on how the relaxation time changes with energy, and not on its length. The second set of values has scattering in proportion to the density of states, which in doped crystals missed measurements by more, nearly always falling short, and sometimes had the wrong sign. Among undoped semimetals it had the measured sign in CoSi, NbP, NbAs, TaAs and ScAs, but on r²SCAN's bands not in Fe₂VAl.", "Doping only moves the Fermi level in the static crystal's bands, which is crude at 10²¹ per cm³. Phonon drag and polarons are left out, and whether the crystal can be so doped or so heated isn't calculated."], "caution": "Some of these results are doubtful; see the notes after them.", "values": {"net_doping_per_cm3": [1e+18, 1e+19, 1e+20, 1e+21], "seebeck_coefficient_microvolt_per_K": {"300 K": [0, 0, 1, 4], "600 K": [0, 0, 0, -1], "900 K": [-4, -4, -4, -9]}, "seebeck_coefficient_with_scattering_by_density_of_states_microvolt_per_K": {"300 K": [12, 12, 11, -1], "600 K": [13, 13, 12, -2], "900 K": [10, 10, 9, -1]}, "seebeck_coefficient_by_axis_microvolt_per_K": {"best conducting": {"300 K": [3, 3, 4, 10], "600 K": [4, 4, 5, 5], "900 K": [-1, -1, 0, -4]}, "second": {"300 K": [-7, -7, -7, -7], "600 K": [-8, -8, -9, -12], "900 K": [-10, -10, -11, -18]}, "third": {"300 K": [-8, -8, -10, -26], "600 K": [-17, -17, -19, -39], "900 K": [-23, -23, -25, -46]}}, "conductivity_over_relaxation_time_1e18_per_ohm_m_s": {"300 K": [81, 81, 81, 86], "600 K": [83, 83, 83, 84], "900 K": [83, 83, 83, 82]}, "conductivity_over_relaxation_time_by_axis_1e18_per_ohm_m_s": {"best conducting": {"300 K": [170, 170, 170, 190], "600 K": [180, 180, 180, 190], "900 K": [180, 180, 180, 180]}, "second": {"300 K": [54, 54, 53, 49], "600 K": [53, 53, 52, 49], "900 K": [51, 51, 51, 48]}, "third": {"300 K": [20, 20, 20, 16], "600 K": [19, 19, 19, 15], "900 K": [18, 18, 17, 15]}}, "undoped_seebeck_coefficient_microvolt_per_K": {"300 K": 0, "600 K": 0, "900 K": -4}, "undoped_seebeck_coefficient_with_scattering_by_density_of_states_microvolt_per_K": {"300 K": 12, "600 K": 13, "900 K": 10}, "undoped_seebeck_coefficient_by_axis_microvolt_per_K": {"best conducting": {"300 K": 3, "600 K": 4, "900 K": -1}, "second": {"300 K": -7, "600 K": -8, "900 K": -10}, "third": {"300 K": -8, "600 K": -17, "900 K": -23}}, "undoped_conductivity_over_relaxation_time_1e18_per_ohm_m_s": {"300 K": 81, "600 K": 83, "900 K": 83}, "undoped_conductivity_over_relaxation_time_by_axis_1e18_per_ohm_m_s": {"best conducting": {"300 K": 170, "600 K": 180, "900 K": 180}, "second": {"300 K": 54, "600 K": 53, "900 K": 51}, "third": {"300 K": 20, "600 K": 19, "900 K": 18}}, "undoped_carriers_of_each_sign_per_cm3": {"300 K": 2.7e+21, "600 K": 2.6e+21, "900 K": 2.6e+21}, "fermi_level_below_the_valence_band_top_eV": {"300 K": [0.64, 0.64, 0.65, 0.74], "600 K": [0.64, 0.65, 0.65, 0.74], "900 K": [0.65, 0.65, 0.66, 0.74]}, "conductivity_mass_in_electron_masses": {"300 K": [1.8, 1.8, 1.8, 2.0], "600 K": [1.8, 1.8, 1.8, 2.0], "900 K": [1.8, 1.8, 1.9, 2.1]}, "seebeck_mass_in_electron_masses": {"300 K": [0.31, 0.31, null, null], "600 K": [0.34, 0.33, 0.31, null], "900 K": [0.36, 0.36, 0.34, 0.15]}, "highest_power_factor_over_relaxation_time_1e10_W_per_m_K2_s": {"300 K": 0.23, "600 K": null}, "doping_at_that_power_factor_per_cm3": {"300 K": 8e+20, "600 K": null}, "seebeck_coefficient_at_that_power_factor_microvolt_per_K": {"300 K": 5, "600 K": null}, "overlap_of_these_bands_eV": 1.08}, "structure": {"cell": {"a": 6.873, "b": 4.35, "c": 10.546, "beta": 99.24}, "sites": [["Bi", "2e", 0.2367, 0.25, 0.488], ["Te", "2e", 0.3842, 0.25, 0.8508], ["Se", "2e", 0.5661, 0.25, 0.3326], ["Se", "2e", 0.7227, 0.25, 0.9726], ["Se", "2e", 0.951, 0.25, 0.6608]], "relaxed_in": "r²SCAN+rVV10", "starting_structure": "a calculated one from the Alexandria database"}, "ground_state": {"method": "r²SCAN+rVV10", "program": "dft", "energy_above_hull_meV_per_atom": 127, "magnetic_order": "none"}, "notes_on_the_results": {"notes": ["The undoped crystal's own electrons and holes change the coefficient by 10 μV/K or more up to 10²¹ per cm³ at 300 K, up to 10²¹ at 600 K and up to 10²¹ at 900 K, and the second set's often at heavier doping and lower temperature too. Those values, of which some even have their sign reversed, hang on the overlap, and on giving electrons and holes the same relaxation time. r²SCAN can close a real gap. HSE06 gives these bands no gap.", "The bands have an overlap of 1.08 eV, against an overlap of 1.21 eV without spin–orbit coupling. A narrow gap or an overlap can change much with the method, and these results with it.", "Within 0.3 eV of their top, the valence bands have maxima at the zone-boundary point k = (0, 0.5, 0) (one valley). Here k is in the reciprocal axes of the conventional cell. Valleys with a barrier of under 15 meV between them count as one. Where two bands cross, the interpolation can make the crossing look like a valley.", "The sums count the calculated bands' states within 1.2 eV of the band edges, with BoltzTraP2's limit on the Fermi function's argument (fd._FD_XMAX) set to 60. For the second set, our script finds the mean squared velocity at each energy in bins of 0.005 meV, on up to eight randomly shifted k-meshes.", "BoltzTraP2 interpolated the bands from 4,051 k-points that symmetry leaves distinct, and misses further points in and around the overlap by about 1 meV. The crystal's lattice planes lie up to 10.4 Å apart, so each k-point near a band edge was put on a line of 16 across the zone, at right angles to those planes. As a check, the sums were repeated with lines of half as many, and with a Fourier series that is smoother from one line to the next, and on a coarser mesh of the interpolated bands, each time with other random shifts. That changes the given tables of Seebeck coefficients and conductivities by 2% or less, with a coefficient's size taken as at least 86 μV/K and at most 500. Any that it changes by over 5%, or doesn't give, is null, as is an axis's coefficient wherever its conductivity is. So is any mass or power factor that rests on one, or itself changes by over 10%, or whose best doping isn't settled.", "If the real crystal has a gap, even HSE06 may leave it too narrow or closed, since the structure was relaxed without one, which can move the bonds that set it.", "The undoped values hang on the overlap, and the coefficient above all on the assumption that electrons and holes have the same relaxation time. At 900 K the two sets disagree even in its sign, so the bands alone don't settle it.", "The highest power factor is sought among the dopings of 10¹⁷ to 10²¹ per cm³ that give the coefficient the carriers' own sign, and leave the Fermi level within 0.5 eV of the overlap. At 900 K there is no such doping. At 300 K its coefficient is under 100 μV/K in size, so the carriers' own conduction of heat would leave a poor thermoelectric."]}, "run_times": {"this_property": ["r²SCAN single point (10 atoms, 36 k-points): 7 s on 4 vCPUs (AMD EPYC 9R45).", "r²SCAN single point (10 atoms, 294 k-points): 12 s on 16 vCPUs (AMD EPYC).", "r²SCAN single point with band energies (10 atoms, 150 k-points, bands at 190 k-points): 17 s on 16 vCPUs (AMD EPYC).", "r²SCAN+SOC single point with band energies, 7 runs (10 atoms, 168 k-points): from 32 s (bands at 44 k-points) to 84 s (bands at 146 k-points) on 16 vCPUs (AMD EPYC), summing to 7.9 min.", "r²SCAN+SOC single point with band energies, 14 runs (10 atoms, 168 k-points): from 94 s (bands at 231 k-points) to 6.2 min (bands at 232 k-points) on 16 vCPUs (Intel Xeon), summing to 50 min.", "BoltzTraP2, band interpolation and Boltzmann transport, 4 runs (10 atoms, 11 bands): from 2.4 min to 4.4 min (both of those: 4,051 irreducible k-points) on 16 vCPUs, summing to 13 min.", "BoltzTraP2, band interpolation and search for valleys (10 atoms, 11 bands, 813 irreducible k-points): 23 s on 4 vCPUs (Intel Xeon).", "Together these used 19 vCPU-hours."]}}